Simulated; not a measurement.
{"formula": "Al8SbAs7", "space_group": "F-43m", "property": "point defect", "of": {"defect": "Mg on Al's site", "site": ["Al", "16e", 0.13, 0.13, 0.13]}, "method": {"name": "HSE06 supercell at one k-point, with the atoms relaxed from where r²SCAN left them after a search in PBEsol, and corrected for its size, with r²SCAN's changes of energy in a larger supercell of 128 atoms", "program": "VASP 6.6.1, with our DFT code for the band gap and the permittivities, and pydefect 0.10.1 for the correction", "known_error": "Only two deep acceptors' levels were checked, which were 0.06 and 0.13 eV deeper than measured; it binds localised holes less deeply than our study in r²SCAN, by up to 2 eV in the widest gaps; those tests had no larger supercell and no relaxation in the hybrid."}, "notes": ["Only the nearest neighbours are listed, so longer bonds may be left out. An element's sites are numbered in the order in which the structure lists them.", "The remaining notes are on the crystal's structure and ground state.", "The gap in r²SCAN is typically 20 to 30% too narrow, by our tests.", "With spin–orbit coupling a gap in r²SCAN is usually too narrow, so it needn't be nearer the real one than the gap without."], "caution": "Some of these results are doubtful; see the notes after them.", "structure": {"cell": {"a": 11.485}, "sites": [["Al", "16e", 0.13, 0.13, 0.13], ["Al", "16e", 0.6246, 0.6246, 0.6246], ["Sb", "4a", 0, 0, 0], ["As", "4b", 0.5, 0.5, 0.5], ["As", "24g", 0.5004, 0.25, 0.25]], "relaxed_in": "r²SCAN", "starting_structure": "an ordered model of a disordered alloy, made by putting other elements into a structure from the Materials Project or the Crystallography Open Database and relaxing it with the learned potential PET-OMat"}, "values": {"host_band_gap_eV": 1.69, "stable_charges": [0, -1], "further_charges_may_be_stable": true, "transition_levels": [{"charges": "0/-1", "above_valence_band_eV": null, "below_conduction_band_eV": null}]}, "ground_state": {"method": "r²SCAN", "program": "our DFT code", "energy_above_hull_meV_per_atom": 20, "magnetic_order": "none"}, "notes_on_the_results": {"notes": ["Charges from +1 to −1 were calculated, in a supercell of 64 atoms whose images lie 11.5 Å apart. There, at one mean-value k-point, away from Γ, VASP relaxed 16 defect structures with PBEsol, and then, with r²SCAN, the best at each charge that the defect held. A relaxation stops, often at its first step in the second functional, once it is predicted to gain under 4 meV more in the first or 8 meV in the second, and that gain is counted. One that runs out of steps may have up to 50 meV left. The size correction (after Kumagai and Oba) uses a static permittivity of 10.5. Each of two sites of Al had its own search through the charges. The numbers here are for the site Al1, on which the defect costs least in r²SCAN, to within 0.05 eV, at a charge of 0.", "VASP then relaxed the perfect cell and three of the defect's structures in HSE06, on the same lattice. The perfect cell's atoms moved by up to 0.01 Å, which gained 0.01 eV, and the defect's structures were given the same moves beforehand. The valence-band top is the perfect cell's highest level, moved by r²SCAN's step from its k-point to the true top. The gap of 1.69 eV is HSE06's by our DFT code on r²SCAN's structure, plus the 0.04 eV by which relaxing widened it at the cell's k-point. These values leave out spin–orbit coupling, which narrows the ground state's gap by 0.12 eV.", "A carrier is widely spread in the hybrid. In so small a cell its exchange with itself and the size correction then make its level too deep, so that isn't settled. In our tests such acceptors came out 0.15 to 0.35 eV deeper than measured.", "With r²SCAN, VASP also relaxed the states that are stable or nearly so in a larger supercell, of 128 atoms whose images lie 16.2 Å apart, and corrected them likewise. That changed their energies by +0.03 eV at 0 and +0.03 eV at −1. HSE06 wasn't run in that cell, and its energies at those charges are given the same changes.", "As the Fermi level rises through the gap, the defect's charge goes from 0 to −1. (0/−1) isn't settled, and came out 0.42 eV above the valence-band top and 1.28 eV below the conduction-band bottom. No positive state was found to be stable in the gap (but no starting structure put a second hole into the first one's distortion).", "Counting from the valence-band top, the study from r²SCAN's energies, in HSE06's gap of 1.65 eV on r²SCAN's structure, has (0/−1) at 0.46 eV. That study's energy at a charge of 0 isn't plain r²SCAN's, whose self-interaction tends to spread a carrier. The trapped hole's energy is taken from its orbital, as calculated in the same structure without that carrier.", "At a charge of −1, it has 3 As at 2.54 Å and 1 Sb at 2.67 Å, where Al had 3 As at 2.46 Å and 1 Sb at 2.58 Å. At a charge of 0, with one unpaired electron and 39% of the atoms' spin on one Sb, it has 3 As at 2.54 Å and 1 Sb at 2.81 Å, where Al had 3 As at 2.46 Å and 1 Sb at 2.58 Å.", "The defect's own relaxation in HSE06 gained 0.05 eV at 0 and 0.00 eV at −1. At a charge of 0 a carrier has a wide orbital, which in so small a cell gains up to 0.09 eV too much by exchange with itself, so it may be bound that much less. With self-interaction taken out, the study in r²SCAN traps a hole 0.46 eV from the valence-band top, at a charge of 0. Methods can differ by half an eV or more on such a carrier, even on one structure.", "The following capture's numbers are only for information, and aren't settled, since its level isn't. At a charge of 0 the defect can capture an electron from the conduction-band bottom, which frees 1.28 eV. The atoms then move, by 2.0 amu^½ Å in mass-weighted distance, and give 0.18 eV to phonons, so the emission peaks at 1.09 eV. Of that relaxation, 0.02 eV is the correction for the cell's size, mostly for the ions' polarisation beyond it. The motion and its forces are only those within the cell. By the forces that set off that motion, the phonons' mean energy is 36 meV, and so the Huang–Rhys factor is 5.2. That makes the band 0.19 eV wide at half its height in the cold, and 0.25 eV at 300 K. The two states' parabolas cross 1.6 eV up, which is the classical barrier to capture without light. Any error in HSE06's gap passes into these energies.", "The levels on the other site are only for information, and are from r²SCAN's energies in the first supercell, counted from HSE06's valence-band top. On Al2 it costs 0.36 eV less in mid-gap, and has (0/−1) shallow, about 0.079 eV from the valence-band top by a hydrogen-like model."]}, "run_times": {"this_property": ["Our DFT code, r²SCAN single point (16 atoms, 3×3×3 k-mesh): 7 s on 4 vCPUs (AMD EPYC).", "Our DFT code, HSE06 single point (16 atoms, 4×4×4 k-mesh): 30 s on 16 vCPUs (AMD EPYC).", "Our DFT code, r²SCAN single point with band energies (16 atoms, 4×4×4 k-mesh, bands at 4 k-points): 11 s on 4 vCPUs (AMD EPYC).", "Our DFT code, r²SCAN DFPT Γ-point phonons, permittivity and Born charges with their ground state (16 atoms, 4×4×4 k-mesh, 4×4×4 k-mesh for the density and further k-points of its own for the field's response): 36 s on 16 vCPUs (AMD EPYC).", "pydefect, finite-size charge corrections, 25 runs: 2 s each on 4 vCPUs (Intel Xeon), summing to 50 s.", "Its runs, timed or not, include those on the perfect crystal, and the semilocal search for the defect's structures."]}}